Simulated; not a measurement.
{"formula": "Bi3AlO6", "space_group": "Cmc2_1", "property": "point defect", "of": {"defect": "O vacancy", "site": ["O", "8b", 0.1574, 0.246, 0.6874]}, "method": {"name": "r²SCAN supercell at one k-point, searched from several starting structures in PBEsol, corrected for its size, and set against HSE06's band edges", "program": "VASP 6.6.1, with our DFT code for the band edges and the permittivity, and pydefect 0.10.1 for the correction", "known_error": "Seven anion vacancies' levels were 0.6 eV from measured ones on average; formation energies were 0.5 eV off for Schottky and Frenkel pairs, nearly all in halides, and a like calculation of neutral oxygen vacancies was 0.8 eV off."}, "notes": ["The band edges are HSE06's, by our DFT code, 3.7 eV apart. Aligned by the mean electrostatic potential, HSE06's valence-band top lies 0.49 eV below r²SCAN's, and its conduction-band bottom 0.18 eV above r²SCAN's, whose gap is 3.03 eV with the supercell's settings. These values leave out spin–orbit coupling, which narrows the ground state's gap by 0.54 eV. Unless it is said below, a deep level stays put while those edges move, so its depth changes by that edge's shift.", "The remaining notes are on the crystal's structure and ground state.", "With spin–orbit coupling a gap in r²SCAN is usually too narrow, so it needn't be nearer the real one than the gap without."], "caution": "Some of these results are doubtful; see the notes after them.", "structure": {"cell": {"a": 9.379, "b": 11.699, "c": 5.453}, "sites": [["Bi", "4a", 0, 0.1037, 0], ["Bi", "8b", 0.1919, 0.3851, -0.0128], ["Al", "4a", 0, 0.3031, 0.5456], ["O", "4a", 0, 0.2757, 0.2301], ["O", "4a", 0, 0.4387, 0.6906], ["O", "8b", 0.1574, 0.246, 0.6874], ["O", "8b", 0.1538, 0.028, 0.2507]], "relaxed_in": "r²SCAN", "starting_structure": "a calculated one from the Alexandria database"}, "values": {"stable_charges": null, "transition_levels": null, "formation_energy_with_fermi_level_at_valence_band_top_eV": null, "formation_energy_with_fermi_level_in_mid_gap_eV": null}, "ground_state": {"method": "r²SCAN", "program": "our DFT code", "energy_above_hull_meV_per_atom": 85, "magnetic_order": "none"}, "notes_on_the_results": {"notes": ["By its imaginary polar vibration the perfect crystal would distort at 0 K, and these numbers are for the undistorted form.", "Charges from +2 to 0 were calculated, in a supercell of 80 atoms whose images lie 10.8 Å apart. There, at one mean-value k-point, away from Γ, VASP relaxed seven defect structures with PBEsol, and then, with r²SCAN, the best at each charge that the defect held. A relaxation stops, often at its first step in the second functional, once it is predicted to gain under 4 meV more in the first or 8 meV in the second, and that gain is counted. One that runs out of steps may have up to 50 meV left. The size correction (after Kumagai and Oba) uses a static permittivity taken as 35 to over 200 by axis. In our DFT code's perturbation theory with r²SCAN a polar vibration is imaginary, at 121i cm⁻¹, so the crystal has no static permittivity of its own, and that vibration is taken as real and very soft. Of two sites it is on the one that is lowest at a charge of +2, by 0.55 eV in PBEsol. Its other charges were started only there, and on another site its levels may differ. Of the four sites that O has, only three were calculated.", "The defect's levels aren't settled, since the perfect crystal itself gains by the distortion that the defect sets off.", "What follows is what came out all the same, and none of it is settled. Started from the distortion around one of the defect's states, the perfect supercell falls by 0.76 eV in PBEsol, and each state's energy may hold a gain of that kind. As the Fermi level rises through the gap, the defect's charge goes from +2 to 0. (+2/0) lies 1.87 eV above the valence-band top and 1.83 eV below the conduction-band bottom. It takes more than one electron at once, but there the charge +1 lies 0.01 eV higher, so near that a negative U isn't shown.", "At a charge of +2, its nearest Al (at first 1.80 Å away) moves about 0.3 Å outwards. At a charge of 0, its nearest Al (at first 1.80 Å away) moves about 0.1 Å inwards.", "Formation energy, not settled: 0.79 eV with the Fermi level in mid-gap (−2.91 eV at the valence-band top and 0.83 eV at the conduction-band bottom), under the conditions of growth that favour the defect most, with a chemical potential, counted from the element at 0 K, of −2.14 eV for O, in equilibrium with elemental Bi and solid Bi₂O₃ from the Materials Project. Under the conditions that favour it least, it costs 1.04 eV more. Where the energy is below zero, the defect would form until it had moved the Fermi level. These energies put the crystal 85 meV per atom above its competing phases of other formulas, so it is taken as level with them, which narrows the chemical potentials' range or fixes them.", "At a charge of 0 the defect can capture a hole from the valence-band top, which frees 1.86 eV. Its luminescence isn't settled, since its levels aren't, so these numbers are only for information. The atoms then move, by 3.1 amu^½ Å in mass-weighted distance, and give 0.76 eV to phonons, so the emission peaks at 1.10 eV. Of that relaxation, 0.29 eV is the correction for the cell's size, mostly for the ions' polarisation beyond it. The motion and its forces are only those within the cell. By the forces that set off that motion, the phonons' mean energy is 48 meV, and so the Huang–Rhys factor is 16. That makes the band 0.45 eV wide at half its height in the cold, and 0.53 eV at 300 K. The two states' parabolas cross 0.40 eV up, which is the classical barrier to capture without light. Any error in HSE06's gap passes into these energies. This capture is at the level (+1/0), 1.86 eV above the valence-band top and 1.84 eV below the conduction-band bottom. That isn't among the levels above, since the state at a charge of +1 misses being stable by 0.01 eV where it comes nearest. In that state, with one unpaired electron and 55% of the atoms' spin on one Bi, its nearest Al (at first 1.80 Å away) moves about 0.15 Å outwards.", "It didn't settle on every site, so a lower one may have been missed. No run was made at a negative charge, since the search stops where PBEsol shows no level of the defect's own for more electrons, so such a state isn't ruled out.", "The remaining notes are on the crystal's structure and ground state.", "Without spin–orbit coupling, a wide gap in r²SCAN of an oxide of Bi is typically within about 10% of the measured edge of absorption."]}, "run_times": {"this_property": ["Our DFT code, r²SCAN single point (20 atoms, 32 k-points): 12 s on 4 vCPUs (AMD EPYC).", "Our DFT code, HSE06 single point with band energies (20 atoms, 16 k-points, bands at 3 k-points): 63 s on 16 vCPUs (AMD EPYC).", "Our DFT code, r²SCAN single point with band energies (20 atoms, 64 k-points, bands at 4 k-points): 21 s on 4 vCPUs (AMD EPYC).", "Our DFT code, r²SCAN DFPT Γ-point phonons, permittivity and Born charges with their ground state (20 atoms, 32 k-points, further k-points of its own for the field's response): 60 s on 16 vCPUs (AMD EPYC).", "pydefect, finite-size charge corrections, 9 runs: 2 to 3 s each on 4 vCPUs (AMD EPYC), summing to 23 s.", "Its runs, timed or not, include those on the perfect crystal, and any on an element, but not those behind its hull of competing phases."]}}